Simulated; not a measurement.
{"property": "XPS core-level shifts at a defect", "host": "α-Al₂O₃", "formula": "Al2O3", "space_group": "R-3c", "defect": "Zn on a site of Al next to a vacancy of O", "symbol": "Zn_Al–v_O(+1)", "charge": 1, "series": ["Core-level shifts of Zn in α-Al₂O₃", "Core-level shifts of the host's atoms around a guest on a site of Al next to a vacancy of O in α-Al₂O₃"], "method": "Every value is calculated by DFT, and not measured, in the plane-wave PAW program VASP 6.6.1. The cell has 190 sites, on a lattice from r²SCAN in our DFT code, with one mean-value k-point, a cutoff of 410 eV, a finer grid for the density than usual and the PAW files Al_GW, O and Zn. The start is the lowest state of this charge in an earlier search of many sites, shapes and spins, in r²SCAN and HSE06. Its relaxation is in the meta-GGA r²SCAN, as a closed shell. That state's bonds, charges and core levels are used to choose at most three atoms, within 5.5 Å of the defect. On that structure, r²SCAN, the screened hybrid HSE06 and the GGA PBEsol give each one's binding energy as the difference of two total energies (ΔSCF), without and with a whole core hole. Its electron leaves the cell, the valence electrons relax, and the atoms and the other core electrons are held. The hole has no spin, and there is no spin–orbit coupling. Such an energy holds a constant of the PAW file, so only its shift is given, from a reference in the same supercell. Our own code aligns each cell with the perfect one by its far atoms' core levels, and takes out the potential of a charged defect's images, as Kumagai and Oba's point charges (Phys. Rev. B 89, 195205) in the crystal's calculated static permittivity. Bader charges are from critic2, with the smooth valence density summed in the whole density's basins, so they can differ from all-electron ones. The warm-ups start from neutral atoms' density, which in a charged cell draws a harmless warning from VASP's mixer (BRMIX).", "definitions": "A positive shift is to a higher binding energy. It's that between two peaks of one sample, with one Fermi level, in the limit of few defects. A defect that moves the Fermi level also moves all the peaks together, which isn't counted. A charged defect's own potential is counted, with no screening by free carriers or by a nearby defect of the other sign. The initial-state part is from the Kohn–Sham core level in the ground state, and the screening part is the rest, which is negative where the electrons screen the hole better than at the reference. The final state is the one that an SCF with a closed shell reached, and there are no satellites, widths or intensities. Few atoms lie beside a dilute defect, so a shift doesn't show that its peak could be seen. A small v is a vacancy.", "lab_check": "This method missed its lab check, whose mark was a mean miss of 25%. On 36 shifts of a host's atom with one or two known bonds changed, r²SCAN's mean miss was 0.63 eV, or 56% of the measured shifts' mean size (59% in HSE06 and 52% in PBEsol). Of the 34 that were measured at 0.3 eV or more, it gave 33 the right sign and 1 almost no shift, but it gave the smaller shift of Si–H in silicon the wrong sign. All are lines of O, C, Si, Ge or As, so no metal's line was checked, and none was measured at a lone defect in a bulk crystal. They are of the same bond at a surface, at an interface or in a film, where its strain, screening and charge differ. Our shift was too large in 13 of the 14 where our defect was charged (mostly O–H), and too small in 15 of the 22 where it was neutral. On 6 shifts between two forms of a guest, mostly in heavily doped or implanted samples, r²SCAN's mean miss was 2.55 eV (89%), with every sign right. Most of that miss is from two shifts in SiO₂ between forms of opposite charge, which it made about 2.5 times too large.", "known_error": "In our tests in r²SCAN, a cell about twice as large moved 35 shifts at 16 charged defects by a mean 0.02 eV (1.5% of their mean size) and at most 0.08, and 12 shifts at 6 neutral ones by a mean 0.04 eV (6%) and at most 0.15, at a deep defect in silicon. A cutoff of 600 eV with harder PAW files for the light elements moved 20 shifts by a mean 0.01 eV (0.7%). Like atoms' core levels in the perfect cells differ by up to 0.04 eV, and mostly by under 0.01, so a shift of under 0.1 eV means little. Searching 61 defects again, with three times the random moves, found a lower state at 7 of their 183 stable charges (4%).", "notes": ["In our tests on a few gas molecules, the frozen core of this PAW file for Al put two Al 2p shifts a mean 0.15 eV (12%) off all-electron ΔSCF's in PySCF."], "lines": [{"line": "Zn 2p", "atom": "Zn1", "which": "the defect's own Zn", "neighbours_in_r²SCAN": "5 O at 1.91 to 2.10 Å", "Bader_charge_in_r²SCAN_e": 1.29, "against": "the line of Zn_Al(-1) in the same crystal", "shift_eV": {"r²SCAN": 1.53, "HSE06": 1.55, "PBEsol": 1.46}, "agreement_between_methods": "The three methods agree on the sign. They span 0.09 eV, or 6% of their mean size.", "parts_in_r²SCAN_eV": {"initial_state": 1.87, "screening": -0.34}, "alignment_and_images_included_in_r²SCAN_eV": 0.63, "reference_sites_in_r²SCAN": [{"neighbours": "6 O at 1.94 to 2.19 Å", "Bader_charge_e": 1.35}]}, {"line": "O 1s", "atom": "O6", "which": "the O whose bonds the defect changes most, or one of several such, which is on or near a site of its own, 2.1 Å from the nearest part of the defect", "neighbours_in_r²SCAN": "3 Al at 1.80 to 1.97 Å and 1 Zn at 2.10 Å", "Bader_charge_in_r²SCAN_e": -1.61, "against": "the line of O in the perfect crystal", "shift_eV": {"r²SCAN": 0.1, "HSE06": 0.11, "PBEsol": 0.09}, "agreement_between_methods": "The three methods don't settle the sign, as at least one is within 0.1 eV of zero. They span 0.02 eV.", "parts_in_r²SCAN_eV": {"initial_state": 0.36, "screening": -0.26}, "alignment_and_images_included_in_r²SCAN_eV": 0.25, "reference_sites_in_r²SCAN": [{"neighbours": "4 Al at 1.86 to 1.97 Å", "Bader_charge_e": -1.68}]}, {"line": "Al 2p", "atom": "Al8", "which": "the Al whose bonds the defect changes most, or one of several such, which is on or near a site of its own, 2.1 Å from the nearest part of the defect", "neighbours_in_r²SCAN": "5 O at 1.79 to 1.94 Å", "Bader_charge_in_r²SCAN_e": 2.49, "against": "the line of Al in the perfect crystal", "shift_eV": {"r²SCAN": 0.74, "HSE06": 0.78, "PBEsol": 0.72}, "agreement_between_methods": "The three methods agree on the sign. They span 0.06 eV, or 8% of their mean size.", "parts_in_r²SCAN_eV": {"initial_state": 0.75, "screening": -0.01}, "alignment_and_images_included_in_r²SCAN_eV": 0.25, "reference_sites_in_r²SCAN": [{"neighbours": "6 O at 1.86 to 1.97 Å", "Bader_charge_e": 2.52}]}], "structure_in_r²SCAN": {"shape": "One Zn lies on a 6-fold site of Al, with 5 O at 1.91 to 2.10 Å. A 4-fold site of O is empty, 1.92 Å from the Zn.", "largest_force_eV_per_Å": 0.03, "triplet_above_the_closed_shell_at_this_structure_and_k_point_eV": 3.53, "nearest_and_most_shifted_atoms": {"columns": "atom, x, y and z (Å from the defect's middle), Bader charge (e), and initial-state shift (eV; Al 2p, O 1s and Zn 2p) from its own site in the perfect crystal, or for one of the defect's own atoms from its reference", "rows": ["Zn1 0.389 -0.782 -0.401 +1.29 +1.87", "O2 2.113 -0.825 0.428 -1.57 +0.14", "O3 -0.665 -2.156 0.443 -1.57 +0.19", "O4 1.137 -2.009 -1.860 -1.62 -0.08", "O5 -1.161 -0.697 -1.788 -1.60 +0.18", "O6 1.064 0.632 -1.806 -1.61 +0.36", "Al7 0.403 2.159 1.834 +2.50 +0.71", "Al8 -2.282 0.640 1.393 +2.49 +0.75", "Al9 0.424 2.146 -1.071 +2.50 +0.55", "O10 -0.379 3.191 0.407 -1.69 +0.91", "O11 1.709 1.990 0.385 -1.69 +0.88", "O12 -1.301 1.897 2.502 -1.69 +0.90", "O13 1.200 0.668 2.502 -1.68 +0.64", "O14 -1.284 2.109 -1.709 -1.68 +0.59", "Al15 0.342 -0.709 -3.062 +2.52 +0.16", "O16 -1.329 -0.567 2.517 -1.68 +0.75", "O17 -3.571 0.697 2.630 -1.68 +0.67"]}, "references": {"Zn_Al(-1)": "One Zn lies on a 6-fold site of Al, with 6 O at 1.94 to 2.19 Å."}, "primitive_cell_Å": ["-4.7596 0.0000 0.0000", "2.3798 -4.1219 0.0000", "-2.3798 1.3740 4.3321"], "supercell_matrix": [[-2, -3, -1], [0, 2, -1], [3, 0, -1]], "nearest_image_Å": 12.7}, "run_times": ["r²SCAN relaxation in VASP, with core levels and a triplet's single point, 2 runs (189 to 190 atoms): 609 to 990 s each on 16 vCPUs (AMD EPYC).", "r²SCAN relaxation of the perfect cell in VASP, with core levels (190 atoms): 185 s on 16 vCPUs (Intel Xeon).", "r²SCAN single point in VASP, and its Bader charges in critic2, 3 runs (189 to 190 atoms): 307 to 443 s each on 16 vCPUs (AMD EPYC).", "r²SCAN single points without a core hole and with each, in VASP, from a semilocal warm-up, 4 runs (189 to 190 atoms): 408 to 1,195 s each on 16 vCPUs (AMD EPYC, Intel Xeon).", "HSE06 single point without a core hole, in VASP, from a semilocal warm-up, 3 runs (189 to 190 atoms): 853 to 1,098 s each on 16 vCPUs (AMD EPYC).", "HSE06 single point with a core hole, in VASP, from a semilocal warm-up, 6 runs (189 to 190 atoms): 908 to 1,388 s each on 16 vCPUs (AMD EPYC, Intel Xeon).", "PBEsol single points without a core hole and with each, in VASP, from a semilocal warm-up, 4 runs (189 to 190 atoms): 172 to 417 s each on 16 vCPUs (AMD EPYC, Intel Xeon).", "PBEsol single point without a core hole, in VASP, from a semilocal warm-up (190 atoms): 137 s on 16 vCPUs (AMD EPYC)."]}